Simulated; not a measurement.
{"formula": "Pd2PtGa", "space_group": "P4/mbm", "property": "orbital make-up of the electronic states", "method": {"name": "r²SCAN, with Löwdin's projections of the states", "program": "our DFT code", "known_error": "In our tests on 61 crystals, our DFT code and VASP agreed within 0.05 eV on a centre and 1 point on a share nine times in ten, but another choice of orbitals often changes a share by 10 to 60% of itself, and typically moves a centre by 0.1 eV, or by 0.3 for an early metal's d and 0.7 for a metal's p."}, "notes": ["Our DFT code projects the states on free atoms' orbitals, made orthogonal by Löwdin's method, and our own script averages over energy, so counts and shares are approximate.", "A shell's centre is the mean energy of the middle 80% of its filled states, over all its element's atoms, and its marks are the means around their 10% and 90% points. Its count includes its share of the bonds, so a formally empty shell has one too.", "Energies are from the Fermi level, and states are counted down to −12 eV, or −17 for Ga 4s and Ga 4p. A shell may have gaps between its marks, so its centre is a mean and needn't be a level. Weight in a distant band can pull a mark far out, and the centre too.", "Densities of states are of both spins, and are converged to about 5%, except beside narrow peaks and in dips. Those at the Fermi level are averaged over about 0.1 eV, so beside a steep edge they take in its tail.", "The rest of the states lies in shells that aren't named, such as most elements' outer s, or in no orbital, as between the atoms. Most metals' empty p shells aren't projected on, so their neighbours' counts and shares take in part of that weight.", "These states are calculated without spin–orbit coupling, which would split Pt 5d."], "structure": {"cell": {"a": 5.403, "c": 4.052}, "sites": [["Pd", "4g", 0.1972, 0.6972, 0], ["Pt", "2b", 0, 0, 0.5], ["Ga", "2c", 0, 0.5, 0.5]], "relaxed_in": "r²SCAN", "starting_structure": "a calculated one, made by putting other elements into a structure from the Materials Project or the Crystallography Open Database and relaxing it with the learned potential PET-OMat"}, "values": {"filled_shells": {"Pd 4d": {"electrons_per_atom": 9.3, "centre_eV": -2.82, "lower_mark_eV": -5.0, "upper_mark_eV": -0.8}, "Pt 5d": {"electrons_per_atom": 9.0, "centre_eV": -2.91, "lower_mark_eV": -5.0, "upper_mark_eV": -0.9}, "Ga 4s": {"electrons_per_atom": 1.2, "centre_eV": -6.94, "lower_mark_eV": -8.9, "upper_mark_eV": -1.1}, "Ga 4p": {"electrons_per_atom": 2.0, "centre_eV": -4.15, "lower_mark_eV": -6.4, "upper_mark_eV": -1.4}}, "states_at_the_fermi_level_per_eV_per_atom": 0.63, "mean_states_per_eV_per_atom_in_ranges_from_the_fermi_level": {"−1.5 to 0 eV": 1.07, "−0.3 to 0 eV": 0.92, "0 to 0.3 eV": 0.5, "0 to 1.5 eV": 0.27}, "shares_at_the_fermi_level_percent": {"Pd 4d": 49, "Pt 5d": 29, "Ga 4s": 6, "Ga 4p": 5, "the rest": 12}, "states_at_the_fermi_level_per_eV_per_atom_of_its_element": {"Pd 4d": 0.61, "Pt 5d": 0.73, "Ga 4s": 0.15, "Ga 4p": 0.13}}, "ground_state": {"method": "r²SCAN", "program": "our DFT code", "energy_above_hull_meV_per_atom": 14, "magnetic_order": "none"}, "notes_on_the_results": {"notes": ["Within 1.5 eV of the Fermi level the density of states, per eV and atom and averaged over about 0.1 eV, is highest (1.48) at −1.15 eV. Within 1.5 eV of the Fermi level it is lowest (0.072) at +0.95 eV.", "The remaining notes are on the crystal's structure and ground state.", "Another structure of this formula, one from Alexandria in space group Fmmm, lies 5 meV per atom below the crystal."]}, "run_times": {"this_property": ["Our DFT code, r²SCAN single point with density of states (8 atoms, 441 k-points, 2,304-point k-mesh for the density of states): 44 s on 4 vCPUs (AMD EPYC)."]}}